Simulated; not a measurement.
{"formula": "IrWTe4", "space_group": "Cm", "property": "orbital make-up of the electronic states", "method": {"name": "r²SCAN+rVV10, with Löwdin's projections of the states", "program": "our DFT code", "known_error": "In our tests on 61 crystals, our DFT code and VASP agreed within 0.05 eV on a centre and 1 point on a share nine times in ten, but another choice of orbitals often changes a share by 10 to 60% of itself, and typically moves a centre by 0.1 eV, or by 0.3 for an early metal's d and 0.7 for a metal's p."}, "notes": ["Our DFT code projects the states on free atoms' orbitals, made orthogonal by Löwdin's method, and our own script averages over energy, so counts and shares are approximate.", "A shell's centre is the mean energy of the middle 80% of its filled states, over all its element's atoms, and its marks are the means around their 10% and 90% points. Its count includes its share of the bonds, so a formally empty shell has one too.", "Energies are from the valence-band top, and states are counted down to −12 eV, or −17 for W 5d, Te 5s and Te 5p. A shell may have gaps between its marks, so its centre is a mean and needn't be a level. Weight in a distant band can pull a mark far out, and the centre too.", "The shares of the highest filled and the lowest empty state are means over any states that are degenerate with them. Those within 0.3 eV can differ, since a flatter band nearby can outweigh that state.", "The rest of the states lies in shells that aren't named, such as most elements' outer s, or in no orbital, as between the atoms. Most metals' empty p shells aren't projected on, so their neighbours' counts and shares take in part of that weight.", "The remaining notes are on the crystal's structure and ground state.", "The ground state's two gaps alone don't show whether spin–orbit coupling has inverted the bands.", "Without a U, the gap in r²SCAN+rVV10 of a compound with moments on an open d shell can be several times too narrow.", "With spin–orbit coupling a gap in r²SCAN+rVV10 is usually too narrow, unless the bands are inverted, so it needn't be nearer the real one than the gap without.", "The magnetic orders were compared without spin–orbit coupling, which is strong on W, and can change which is lowest.", "r²SCAN+rVV10 can choose the wrong magnetic order, or give one to a crystal that really has none."], "caution": "The crystal's structure or ground state is in some doubt; see the notes after the results.", "values": {"filled_shells": {"Ir 5d": {"electrons_per_atom": 7.9, "centre_eV": -3.66, "lower_mark_eV": -5.7, "upper_mark_eV": -1.7}, "W 5d": {"electrons_per_atom": 5.1, "centre_eV": -2.96, "lower_mark_eV": -7.1, "upper_mark_eV": -0.6}, "Te 5s": {"electrons_per_atom": 1.8, "centre_eV": -11.91, "lower_mark_eV": -13.1, "upper_mark_eV": -7.4}, "Te 5p": {"electrons_per_atom": 4.1, "centre_eV": -3.7, "lower_mark_eV": -6.1, "upper_mark_eV": -1.3}}, "shares_within_0.3_eV_of_the_valence_band_top_percent": {"W 5d": 46, "Te 5p": 42, "Ir 5d": 7, "Te 5s": 1, "the rest": 3}, "shares_within_0.3_eV_of_the_conduction_band_bottom_percent": {"Te 5p": 36, "W 5d": 35, "Ir 5d": 21, "Te 5s": 2, "the rest": 6}, "shares_of_the_highest_filled_state_percent": {"Te 5p": 90, "W 5d": 6, "Ir 5d": 1, "the rest": 2}, "shares_of_the_lowest_empty_state_percent": {"Te 5p": 39, "W 5d": 31, "Ir 5d": 21, "Te 5s": 2, "the rest": 7}}, "structure": {"cell": {"a": 13.766, "b": 3.792, "c": 6.224, "beta": 102.04}, "sites": [["Ir", "2a", 0, 0, 0], ["W", "2a", 0.4932, 0, 0.6096], ["Te", "2a", 0.1003, 0, 0.4264], ["Te", "2a", 0.3988, 0, 0.1587], ["Te", "2a", 0.6356, 0, 0.9555], ["Te", "2a", 0.855, 0, 0.6436]], "relaxed_in": "r²SCAN+rVV10", "starting_structure": "a calculated one from the Alexandria database"}, "ground_state": {"method": "r²SCAN+rVV10", "program": "our DFT code", "energy_above_hull_meV_per_atom": 90, "magnetic_order": "antiferromagnetic"}, "notes_on_the_results": {"notes": ["These states are calculated without spin–orbit coupling, which would split Ir 5d, Te 5p and W 5d, and could mix or swap the make-up of the band edges.", "The remaining notes are on the crystal's structure and ground state.", "Against the structure on which the magnetic orders were first compared, the lowest one's relaxation strains the crystal by up to 1.7%."]}, "run_times": {"this_property": ["Our DFT code, r²SCAN+rVV10 single point with density of states (12 atoms, 100 k-points, 648-point k-mesh for the density of states, spin-polarised): 5.0 min on 16 vCPUs (Intel Xeon)."]}}